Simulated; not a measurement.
{"material": "amorphous Si₇₀N₁₃O₉H₈ at 2.172 g/cm³", "nominal_atomic_percent": {"H": 8.0, "N": 13.0, "O": 9.0, "Si": 70.0}, "how_its_cells_were_made": "Learned potentials (NEPs) cooled 6 melts of about 105 atoms (starting temperature 3100 to 3500 K) at 6.9 to 31 K/ps, at the stated density. Of several coolings of each, the amorphous one of lowest energy was annealed by the learned potential PET-MAD. The amorphous ones were 6 from NEP89. VASP, in r²SCAN+rVV10 without spin, then relaxed each glass's atoms at 0 K. Springs hindered gas molecules from forming while it was hot, and O from bonding to C or H. The density is an input. So fast a quench leaves far more dangling bonds than a real film has, and the composition may really crystallise or unmix.", "cell": "Number 1 of 6. One cell's values scatter about the glass's.", "atoms_in_the_cell": {"H": 8, "N": 14, "O": 10, "Si": 75}, "structure": {"method": "A learned potential's quench, last relaxed in r²SCAN+rVV10 by our DFT code.", "cubic_cell_side_angstrom": 12.361, "positions_angstrom": {"H": [[11.38, 3.34, 3.74], [1.05, 9.41, 9.27], [5.52, 12.21, 6.8], [7.44, 12.09, 8.87], [10.79, 9.6, 2.25], [11.24, 11.43, 4.67], [7.36, 0.7, 3.92], [6.81, 9.43, 4.1]], "N": [[0.66, 7.77, 2.62], [0.91, 5.02, 2.42], [9.33, 4.01, 5.43], [9.32, 6.64, 6.16], [11.63, 5.15, 6.64], [0.54, 9.91, 6.88], [11.02, 10.44, 4.74], [0.2, 7.36, 8.06], [11.76, 7.86, 5.43], [9.29, 8.4, 4.05], [10.79, 5.9, 3.78], [10.86, 9.6, 8.94], [8.88, 3.72, 2.9], [1.42, 9.87, 4.32]], "O": [[8.19, 0.35, 11.21], [9.23, 7.45, 0.04], [8.64, 9.99, 0.63], [10.02, 12.22, 1.26], [7.58, 2.44, 0.65], [10.12, 2.42, 0.7], [5.72, 1.07, 11.72], [8.98, 4.76, 0.44], [7.35, 12.25, 1.25], [8.8, 10.9, 3.08]], "Si": [[2.2, 5.82, 5.55], [1.44, 5.36, 0.74], [11.58, 12.16, 10.82], [2.88, 5.72, 9.24], [5.6, 1.45, 6.6], [2.67, 2.59, 10.99], [3.83, 5.45, 0.6], [12.36, 9.07, 8.27], [8.08, 11.47, 10.07], [3.95, 8.74, 6.85], [4.39, 12.16, 3.84], [4.88, 7.65, 0.7], [7.75, 9.42, 7.81], [2.06, 8.61, 3.28], [7.68, 3.87, 4.22], [6.45, 6.26, 8.23], [3.43, 11.56, 1.85], [10.23, 4.26, 3.87], [0.66, 3.53, 11.78], [0.44, 8.32, 11.19], [4.47, 7.43, 8.76], [6.0, 4.21, 9.4], [10.73, 0.55, 8.62], [9.89, 5.16, 6.79], [12.12, 6.26, 2.7], [7.7, 5.62, 10.15], [2.57, 0.8, 0.3], [7.2, 0.97, 0.03], [4.18, 4.17, 2.63], [3.78, 7.39, 4.8], [2.58, 11.58, 9.05], [2.4, 9.47, 11.66], [5.78, 5.5, 3.71], [10.0, 9.86, 3.48], [0.0, 9.51, 5.3], [3.34, 9.27, 1.41], [2.47, 4.34, 7.31], [1.54, 11.61, 11.13], [2.01, 4.43, 3.63], [11.01, 9.79, 10.71], [0.18, 6.65, 6.47], [2.39, 11.29, 4.92], [8.19, 6.17, 0.16], [7.54, 8.14, 4.06], [8.68, 11.34, 1.52], [0.21, 7.35, 0.86], [6.74, 6.91, 2.05], [5.31, 0.8, 10.11], [3.22, 1.43, 9.07], [7.35, 1.69, 5.02], [3.67, 1.79, 2.69], [7.26, 9.25, 10.25], [9.04, 8.97, 11.75], [10.27, 7.24, 4.83], [4.75, 10.93, 9.59], [9.52, 4.48, 9.08], [4.89, 8.77, 10.74], [0.63, 1.75, 1.24], [9.67, 10.78, 8.45], [11.77, 1.68, 6.75], [2.23, 10.39, 7.06], [3.29, 2.15, 6.81], [1.48, 2.19, 3.45], [1.4, 1.05, 5.5], [6.64, 2.07, 8.66], [4.07, 4.44, 10.81], [9.44, 2.25, 6.11], [11.82, 4.45, 9.82], [5.59, 10.33, 7.5], [0.63, 6.52, 9.57], [8.86, 3.31, 1.19], [10.94, 0.98, 0.49], [0.12, 3.86, 7.57], [9.01, 2.23, 8.46], [7.74, 7.39, 6.45]]}}, "density": {"method": "It's an input.", "g_per_cm3": 2.17}, "pressure": {"method": "The static pressure at that density, in r²SCAN+rVV10 by our DFT code.", "known_error": "It was within 1.5 GPa of VASP's in 19 films. It depends on the quench, and isn't a prediction of a deposited film's stress.", "gpa": -2.8}, "thermal_conductivity": {"method": "Calculated by the harmonic theory of Allen and Feldman, in r²SCAN+rVV10 without spin, by our plane-wave PAW DFT code. That relaxed the cell's atoms again at its volume, to 0.003 eV/Å, and found its force constants by perturbation theory, at 500 eV and the k-point (¼, ¼, ¼). They were interpolated to 4×4×4 wavevectors. The long-ranged forces of the Born charges are left out in this cell, where the filled and empty levels at that k-point, which may be a defect's, lie within 0.5 eV, and the levels there are smeared by 0.05 eV. A mode's diffusivity sums its couplings to the others by the heat flux, and we gave that sum's delta function a Gaussian's standard deviation of 1.2 meV, which is four spacings of the lower half of the modes. The modes have Bose–Einstein statistics, and the structure is frozen at every temperature. Anharmonicity, the long free paths of sound waves, any electrons' heat and a film's interfaces are left out.", "known_error": "It failed its check, and can read far too low. For 17 films of silicon nitride, silicon and carbon at room temperature, it gave a median 0.7 of the measured value, and 0.4 to 1.0 for eight in ten. It told them apart no better than one constant does. Hydrogenated silicon came out at a third of the measured value, and a bulk diamond-like carbon at under a tenth. Three carbon films read 0.8 to 1.5 at room temperature, and 0.4 to 0.9 at 100 K.", "at_300_k_w_per_m_k": 0.614, "along_x_y_and_z_at_300_k_w_per_m_k": [0.532, 0.687, 0.623], "by_temperature_w_per_m_k": {"100 K": 0.362, "150 K": 0.479, "200 K": 0.547, "250 K": 0.588, "300 K": 0.614, "400 K": 0.644, "500 K": 0.66, "600 K": 0.669}}, "run_times": ["r²SCAN+rVV10 relaxation, perturbation theory and Allen–Feldman sums in our DFT code (107 atoms): 1,666 s on 16 vCPUs (AMD EPYC)."]}